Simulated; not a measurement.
{"formula": "Sc4Mg3Pt", "space_group": "P4/mmm", "property": "optical response and colour of a metal", "method": {"name": "r²SCAN", "program": "dft", "known_error": "In our tests on 21 metals, its reflectance near 633 nm missed the measured one by 4 percentage points in the median, but by 19 to 28 in copper, TiN and AuAl₂, and in an earlier test by 38 in VN."}, "notes": ["The spectrum is that of independent particles, without local fields or spin–orbit coupling. The free electrons' damping isn't calculated, but taken as 0.1 eV. The transitions between bands are smeared by 0.1 eV, and their lifetimes, which would smooth peaks and dips, are left out.", "A reflectance is a flat surface's at normal incidence, and the colour is that of its mirror reflection in daylight. They and ε are means over polarisations. The film is free-standing and has that mean ε, and the sunlight is AM1.5G. The sphere is far smaller than the wavelength, and a value for a range is a mean over photon energy.", "These are the figures of the magnetic order that is given, and can change much with that order. The plasma energy and colour can be far off if the moments are false.", "The lowest plasmon is taken as the first energy at which ε₁ rises through zero with an ε₂ under 2, or under 5 if that zero is sharp. The strongest peak of energy loss can lie far higher. Over 8 eV ε₁ often grazes zero, so the plasmon can be many eV wide, and another zero could have counted. Its energy hasn't been tested against measurement."], "caution": "The crystal's structure or ground state is in some doubt; see the notes after the results.", "values": {"unscreened_plasma_energy_of_free_electrons_eV": 3.34, "least_unscreened_plasma_energy_over_polarisations_eV": 3.15, "polarisation_of_plasmon_and_onset": "none, as they are those of the mean ε", "lowest_plasmon_eV": 12.01, "interband_onset_eV": null, "reflectance_percent": {"450 nm": 51, "550 nm": 52, "633 nm": 53, "650 nm": 54}, "permittivity_at_633_nm": {"ε1": -3.5, "ε2": 14}, "interband_ε2": {"0.5 eV": 66, "0.75 eV": 34, "1 eV": 24, "1.25 eV": 20, "1.5 eV": 18, "2 eV": 13, "3 eV": 7.4, "5 eV": 9.2}, "plasmonic_quality_−ε1/ε2_at_633_nm": 0.26, "colour_CIELAB": {"L*": 77, "a*": 0, "b*": 1, "C*": 1}, "sunlight_absorbed_by_an_opaque_piece_percent": 42, "daylight_through_a_10_nm_film_percent": 33, "width_of_hyperbolic_range_eV": 0.0, "absorption_of_a_small_sphere_in_water_um2_per_um3": {"400 to 700 nm": 25, "700 to 1350 nm": 7.2}, "mean_interband_ε2_from_800_to_2500_nm": 29}, "structure": {"cell": {"a": 3.446, "c": 14.575}, "sites": [["Sc", "2g", 0, 0, 0.1337], ["Sc", "2g", 0, 0, 0.397], ["Mg", "1c", 0.5, 0.5, 0], ["Mg", "2h", 0.5, 0.5, 0.263], ["Pt", "1d", 0.5, 0.5, 0.5]], "relaxed_in": "r²SCAN", "starting_structure": "a calculated one from the Alexandria database"}, "ground_state": {"method": "r²SCAN", "program": "dft", "energy_above_hull_meV_per_atom": 45, "magnetic_order": "antiferromagnetic", "kind_of_order_is_decided_in_this_method": false}, "notes_on_the_results": {"notes": ["The free electrons' plasma energy is 3.34 eV (3.4 across c and 3.2 along c). The mean ε₁ first rises through zero at 3.61 eV, but with an ε₂ of 5.7 that is too damped to count as a plasmon. The lowest zero that is sharp, or has little loss, is the plasmon at 12.01 eV.", "Up to 8 eV, the mean ε₂ of the transitions between bands has a local peak of 9.3 at 5.0 eV. It is already over 1 at 0.3 eV, the lowest energy that is looked at, so no onset is given. A clear window, in which it stays under 1 just above the plasmon, is looked for only where the plasmon lies under 5 eV.", "At 633 nm, depending on the polarisation, it reflects 51% across c and 57% along c, a contrast of 7 points by the unrounded values.", "Between 0.5 and 5 eV, a small sphere of it in water absorbs with its most prominent peak at 3.36 eV, where its cross-section for each volume is 51 μm² per μm³ and ε is −1.6 + 6.1i for the polarisation that absorbs most. The sphere's plasmon needs ε₁ near −3.5 and a small ε₂.", "From 3.34 eV to 3.77 eV, ε₁ is negative for one polarisation and positive for another, and that is the widest of several such stretches. But to count as hyperbolic it has to be larger in size than ε₂ in both, and no such range is 0.05 eV wide. Within that stretch it comes nearest at 3.53 eV, where ε is −0.71 + 5.8i across c and 0.72 + 5.7i along c.", "The remaining notes are on the crystal's structure and ground state.", "The magnetic order is undecided, since the lowest states are too close to rank with confidence. DFT often gives a metal weak moments that the real one lacks, so this one's may not be real."]}, "run_times": {"this_property": ["r²SCAN single point with independent-particle optics (8 atoms, 512 k-points, 128-point k-mesh for the optics, 124 bands, k·p interpolation between the k-points, spin-polarised): 2.5 min on 4 vCPUs (AMD EPYC)."]}}